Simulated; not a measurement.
{"formula": "Rb4Np3PuS8", "space_group": "R-3m", "property": "refractive index and optical absorption", "method": {"name": "r²SCAN+rVV10 by independent particles, moved to HSE06's gap, without excitons, local fields, phonons or spin–orbit coupling", "program": "dft", "known_error": "We have no test on magnets, and in our tests on 54 other crystals with direct gaps over 1.2 eV, it missed the refractive index measured below the gap by 3% on average."}, "notes": ["Spin–orbit coupling, which is left out, splits a partly filled f shell, and may change the gap and this spectrum markedly.", "The onsets share the error of HSE06's gap. We have no test on such magnets, and in our tests on four magnetic dioxides of actinides HSE06 missed the measured gap by 0.3 eV on average.", "Coordinates of k are in the reciprocal axes of the conventional cell.", "The remaining notes are on the crystal's structure and ground state.", "A partly filled 5f shell has several states in r²SCAN, and a calculation can end in one that is up to 0.1 eV per atom above the lowest, with another gap and another ranking of the magnetic orders.", "The ground state's moments on neptunium and plutonium are the spins alone, without the orbital moments that spin–orbit coupling brings. The real moments on neptunium and plutonium, and their order, may be quite different, or they may vanish.", "r²SCAN puts the filled 5f levels of neptunium and plutonium too high and the empty ones too low, so the real gap may be much wider than r²SCAN's.", "With spin–orbit coupling a gap in r²SCAN+rVV10 is usually too narrow, so it needn't be nearer the real one than the gap without.", "r²SCAN+rVV10 can choose the wrong magnetic order, or give one to a crystal that really has none."], "caution": "Some of these results are doubtful; see the notes after them.", "values": {"refractive_index_at_long_wavelengths": 2.31, "electronic_permittivity": 5.32, "refractive_index_at_589_nm": 2.88, "refractive_index_at_589_nm_by_polarisation": {"across c": 3.16, "along c": 2.21}, "birefringence_at_long_wavelengths": 0.324, "birefringence_at_589_nm": 0.983, "abbe_number": null, "onset_of_direct_absorption_at_1_per_μm_eV": 1.82, "onset_above_band_gap_eV": 0.03, "onset_of_direct_absorption_at_10_per_μm_eV": 2.15, "direct_absorption_at_589_nm_per_μm": 6.3, "efficiency_of_an_ideal_solar_cell_0.5_μm_thick_by_direct_absorption_percent": 24.9}, "structure": {"cell": {"a": 8.343, "c": 22.773}, "sites": [["Rb", "3a", 0, 0, 0], ["Rb", "9e", 0.5, 0, 0], ["Np", "9d", 0.5, 0, 0.5], ["Pu", "3b", 0, 0, 0.5], ["S", "6c", 0, 0, 0.2326], ["S", "18h", 0.1665, 0.8335, 0.1012]], "relaxed_in": "r²SCAN+rVV10", "starting_structure": "a calculated one from the Alexandria database"}, "ground_state": {"method": "r²SCAN+rVV10", "program": "dft", "energy_above_hull_meV_per_atom": 0, "magnetic_order": "ferrimagnetic"}, "notes_on_the_results": {"notes": ["Every transition is moved up by 1.15 eV, which makes the least direct gap 1.79 eV, as in HSE06. That is also its band gap. The calculated cell is nearly 4 copies of a smaller one, whose bands it folds together, so the least direct gap here may be an indirect gap of that smaller cell.", "The transition across r²SCAN+rVV10's least direct gap, at the zone-boundary point k = (0, 0.5, 1) in this cell's folded zone, is weak: its Kane energy 2|p|²/m is 0.03 eV, as a mean over polarisations (0.04 across c and 0.00 along c). No transition at that point up to 3.0 eV higher has a mean Kane energy of 1 eV.", "Some polarisation reaches 1 per μm at 1.79 eV, and at 2.27 eV all of them do, a spread of 0.48 eV. By axis, it is first reached at 1.80 eV across c and 2.26 eV along c.", "Up to 9 eV, the mean ε₂, smoothed by 0.1 eV, has peaks of 2.5 at 2.3 eV, 3.2 at 2.9 eV and 5.3 at 6.1 eV.", "Light of 589 nm lies above the direct gap, so the index there is the real part of a complex one, which we haven't tested and which can change fast with the wavelength. The mean index doesn't rise from 656 nm to 486, where it is 2.62 and 2.56, so it has no Abbe number.", "Sunlight (AM1.5G) offers 20.0 mA/cm² above the band gap of 1.79 eV, of which a film 500 nm thick on a mirror, with no reflection at its front, absorbs 18.2. With only the radiative loss of a perfect absorber with that gap, a film's efficiency would be 24.9%. That is as uncertain as the absorption near the edge.", "The shift exceeds the gap that it corrects, so the strength of the absorption near the edge is uncertain. Where that absorption is strong, the index is uncertain too, even at long wavelengths. In a magnet one shift for all transitions is crude, and those within an ion's own shell, which colour many such crystals, are missing. With Np and Pu, spin–orbit coupling could lower the edge by anything from almost nothing to about 1.2 eV, and no value from this spectrum is corrected for that. If p, d or f levels of Np and Pu form a band edge, spin–orbit coupling mixes them, which can brighten a weak or forbidden transition, though not one that parity forbids, and can shrink the spread between polarisations. r²SCAN+rVV10 misplaces the f levels of Np and Pu, so the transitions from or to them are unreliable.", "The order of its spins splits polarisations that the given structure makes alike, so the spread of the onsets is unsure, and the birefringence may owe something to that order."]}, "run_times": {"this_property": ["HSE06 single point with band energies, 2 runs (16 atoms, 16 k-points, bands at 4 k-points, spin-polarised): 7.7 to 22 min each on 16 vCPUs (Intel Xeon).", "PBEsol+U single point, 2 runs (16 atoms, 9 k-points, spin-polarised): 23 s to 5.5 min each on 4 vCPUs (Intel Xeon).", "PBEsol+U search for the lowest filling of the orbitals (16 atoms, 9 k-points, spin-polarised, light settings): 5.4 min on 4 vCPUs (Intel Xeon).", "r²SCAN+rVV10 single point with independent-particle optics (16 atoms, 108 k-points, 129 empty bands, k·p interpolation between the k-points, spin-polarised): 20 min on 32 vCPUs (Intel Xeon).", "r²SCAN+rVV10 single point with independent-particle optics (16 atoms, 108 k-points, 1 k-point for the optics, 74 empty bands, spin-polarised): 14 min on 16 vCPUs (Intel Xeon).", "Together these used 23 vCPU-hours."]}}